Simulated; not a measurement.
{"formula": "Sr2CrO4Cl", "space_group": "Pbcm", "property": "phonon spectrum", "method": {"name": "harmonic phonons by finite displacements in r²SCAN+U", "program": "The DFT code for the forces and phonopy 4.13 for the interpolation, with our own scripts for the force constants and sums", "known_error": "In our tests of r²SCAN on magnetic insulators, mostly with a U, the highest optical frequency at Γ, without any longitudinal shift, was typically 1% from the measured one and at worst 35% (17 crystals), and the entropy, which lacks the spins' part, up to 22% too low (4)."}, "notes": ["The force constants are from frozen waves at 8 distinct wavevectors, on a superlattice that is at least 13 Å across.", "The LO–TO splitting is from Born charges and ε∞ found by perturbation theory with PBEsol+U, on the crystal as relaxed in PBEsol+U, with a U of 2.8 eV on Cr, so the longitudinal modes and the highest frequency are less sure than the rest.", "The optical frequencies at Γ are without the shift of the longitudinal modes.", "The sums over the modes are given whether or not the crystal survives to each temperature, and leave out anharmonicity, thermal expansion and the spins' part.", "An instability between the calculated wavevectors could be missed, as could a weak one to a uniform strain.", "The Debye temperature is that of a Debye spectrum with the same mean frequency, and can lie far from the usual one, which rests on the sound waves.", "The dispersion's lines are in the reciprocal axes of the conventional cell, and run from Γ up to the wave that doubles the primitive cell. A point with * is interpolated, which is least sure for the lowest branches, and can make a real mode imaginary. At ζ = 0 the longitudinal modes have their shift for that direction. Only the lowest and the highest modes are listed, and … stands for the rest.", "Wavevectors q are in the reciprocal axes of the conventional cell.", "The remaining notes are on the crystal's structure and ground state.", "r²SCAN+U can choose the wrong magnetic order, or give one to a crystal that really has none."], "caution": "The crystal's structure or ground state is in some doubt; see the notes after the results.", "structure": {"cell": {"a": 6.515, "b": 7.472, "c": 11.429}, "sites": [["Sr", "4c", 0.1216, 0.25, 0], ["Sr", "4d", 0.3651, 0.534, 0.25], ["Cr", "4c", 0.6238, 0.25, 0], ["Cl", "4d", 0.023, 0.8283, 0.25], ["O", "8e", 0.2175, 0.5773, 0.0327], ["O", "8e", 0.4648, 0.2317, 0.6178]], "relaxed_in": "r²SCAN+U (U = 1 eV on Cr)", "starting_structure": "a calculated one from the Materials Project"}, "values": {"has_imaginary_modes": false, "highest_frequency_cm-1": 911, "optical_frequencies_at_gamma_cm-1": [49, 52, 67, 68, 73, 74, 86, 90, 94, 96, 98, 104, 106, 106, 110, 114, 117, 119, 124, 125, 126, 134, 141, 143, 145, 149, 158, 162, 162, 165, 166, 166, 171, 172, 176, 177, 182, 191, 193, 194, 194, 195, 198, 199, 208, 216, 218, 221, 223, 224, 232, 234, 237, 242, 252, 265, 272, 299, 302, 305, 311, 324, 333, 339, 342, 361, 371, 381, 395, 400, 403, 406, 410, 413, 427, 431, 432, 716, 742, 742, 773, 812, 817, 820, 821, 827, 832, 833, 846, 848, 853, 854, 876], "highest_longitudinal_frequency_at_gamma_cm-1": 900, "frequencies_at_zone_boundary_cm-1": {"q = (0, 0, 1/2)": [36, 36, 41, 41, 48, 48, 81, 81, 84, 84, 93, 93, 94, 94, 101, 101, 108, 108, 111, 111, 115, 115, 130, 130, 143, 143, 144, 144, 151, 151, 160, 160, 170, 170, 172, 172, 179, 179, 179, 179, 185, 185, 198, 198, 203, 203, 204, 204, 217, 217, 223, 223, 237, 237, 241, 241, 248, 248, 272, 272, 303, 303, 308, 308, 332, 332, 336, 336, 366, 366, 392, 392, 400, 400, 406, 406, 425, 425, 429, 429, 738, 738, 757, 757, 822, 822, 824, 824, 829, 829, 850, 850, 850, 850, 872, 872], "q = (1/2, 0, 0)": [46, 55, 55, 60, 61, 62, 70, 76, 79, 80, 82, 99, 99, 103, 109, 112, 118, 118, 128, 134, 138, 139, 139, 141, 144, 145, 148, 151, 153, 159, 160, 166, 168, 168, 169, 172, 173, 180, 181, 183, 185, 186, 191, 191, 191, 198, 207, 208, 215, 218, 222, 226, 226, 226, 235, 236, 247, 252, 275, 281, 296, 302, 306, 306, 315, 330, 333, 343, 348, 370, 377, 397, 400, 400, 400, 407, 414, 430, 441, 448, 728, 736, 759, 762, 802, 804, 815, 826, 827, 832, 835, 840, 844, 862, 874, 911], "q = (1/2, 0, 1/2)": [50, 50, 65, 65, 69, 69, 76, 76, 82, 82, 89, 89, 105, 105, 105, 105, 115, 115, 123, 123, 135, 135, 146, 146, 148, 148, 149, 149, 155, 155, 159, 159, 170, 170, 170, 170, 175, 175, 179, 179, 186, 186, 187, 187, 192, 192, 211, 211, 219, 219, 225, 225, 230, 230, 242, 242, 242, 242, 278, 278, 300, 300, 305, 305, 322, 322, 341, 341, 355, 355, 387, 387, 399, 399, 405, 405, 422, 422, 444, 444, 746, 746, 748, 748, 808, 808, 812, 812, 833, 833, 841, 841, 853, 853, 891, 891], "q = (0, 1/2, 0)": [58, 58, 58, 58, 83, 83, 83, 83, 86, 86, 90, 90, 96, 96, 103, 103, 106, 106, 113, 113, 117, 117, 122, 122, 140, 140, 149, 149, 151, 151, 165, 165, 166, 166, 170, 170, 174, 174, 178, 178, 186, 186, 194, 194, 202, 202, 204, 204, 210, 210, 221, 221, 235, 235, 241, 241, 245, 245, 258, 258, 313, 313, 320, 320, 321, 321, 342, 342, 372, 372, 386, 386, 393, 393, 418, 418, 420, 420, 427, 427, 740, 740, 793, 793, 816, 816, 829, 829, 830, 830, 841, 841, 842, 842, 867, 867], "q = (0, 1/2, 1/2)": [64, 64, 64, 64, 70, 70, 70, 70, 89, 89, 89, 89, 102, 102, 102, 102, 109, 109, 109, 109, 134, 134, 134, 134, 138, 138, 138, 138, 158, 158, 158, 158, 163, 163, 163, 163, 177, 177, 177, 177, 193, 193, 193, 193, 200, 200, 200, 200, 214, 214, 214, 214, 241, 241, 241, 241, 250, 250, 250, 250, 317, 317, 317, 317, 331, 331, 331, 331, 379, 379, 379, 379, 406, 406, 406, 406, 424, 424, 424, 424, 763, 763, 763, 763, 824, 824, 824, 824, 839, 839, 839, 839, 855, 855, 855, 855], "q = (1/2, 1/2, 0)": [67, 67, 73, 73, 74, 74, 85, 85, 87, 87, 87, 87, 100, 100, 111, 111, 114, 114, 127, 127, 134, 134, 145, 145, 149, 149, 152, 152, 154, 154, 158, 158, 168, 168, 174, 174, 180, 180, 184, 184, 185, 185, 190, 190, 192, 192, 196, 196, 210, 210, 225, 225, 234, 234, 240, 240, 242, 242, 257, 257, 307, 307, 317, 317, 320, 320, 332, 332, 365, 365, 384, 384, 399, 399, 420, 420, 426, 426, 428, 428, 736, 736, 766, 766, 803, 803, 823, 823, 829, 829, 838, 838, 857, 857, 884, 884], "q = (1/2, 1/2, 1/2)": [69, 69, 69, 69, 75, 75, 75, 75, 88, 88, 88, 88, 109, 109, 109, 109, 128, 128, 128, 128, 138, 138, 138, 138, 147, 147, 147, 147, 157, 157, 157, 157, 172, 172, 172, 172, 177, 177, 177, 177, 188, 188, 188, 188, 195, 195, 195, 195, 218, 218, 218, 218, 238, 238, 238, 238, 249, 249, 249, 249, 312, 312, 312, 312, 326, 326, 326, 326, 374, 374, 374, 374, 411, 411, 411, 411, 425, 425, 425, 425, 752, 752, 752, 752, 810, 810, 810, 810, 836, 836, 836, 836, 871, 871, 871, 871]}, "dispersion_cm-1": {"(ζ, 0, 0)": {"ζ = 0": [0, 0, 0, 49, 52, 67, 68, 73, 74, 86, 90, 94, 96, 97, 106, 106, 108, "…", 846, 848, 853, 876, 900], "ζ = 1/4*": [30, 34, 49, 50, 66, 68, 70, 74, 86, 86, 93, 94, 97, 102, 103, 109, "…", 842, 848, 864, 868, 906], "ζ = 1/2": [46, 55, 55, 60, 61, 62, 70, 76, 79, 80, 82, 99, 99, 103, 109, "…", 840, 844, 862, 874, 911]}, "(0, ζ, 0)": {"ζ = 0": [0, 0, 0, 52, 55, 67, 68, 73, 74, 86, 90, 94, 97, 97, 104, 106, 106, "…", 846, 848, 853, 854, 885], "ζ = 1/4*": [31, 32, 56, 64, 69, 71, 73, 78, 85, 85, 89, 90, 92, 95, 101, "…", 845, 846, 849, 858, 879], "ζ = 1/2": [57, 57, 58, 58, 83, 83, 83, 83, 86, 86, 90, 90, 96, 96, 103, 103, 106, 106, 113, 113, 117, 117, 122, 122, 140, 140, 149, 149, 151, 151, "…", 829, 829, 830, 830, 841, 841, 842, 842, 867, 867]}, "(0, 0, ζ)": {"ζ = 0": [0, 0, 0, 49, 52, 68, 68, 73, 74, 86, 90, 94, 96, 97, 104, 106, 106, "…", 848, 853, 854, 860, 876], "ζ = 1/4*": [18, 22, 36, 49, 53, 54, 63, 78, 84, 89, 89, 96, 96, 98, 101, "…", 849, 852, 853, 865, 875], "ζ = 1/2": [36, 36, 41, 41, 48, 48, 81, 81, 84, 84, 93, 93, 94, 94, 101, 101, 108, 108, 111, 111, 115, 115, 130, 130, 143, 143, 144, 144, 151, 151, "…", 824, 824, 829, 829, 850, 850, 850, 850, 872, 872]}}, "density_of_states": {"bin_width_cm-1": 50, "percent_of_modes": [1, 13, 15, 19, 12, 3, 8, 5, 7, 0, 0, 0, 0, 0, 2, 2, 9, 3, 0]}, "mean_frequency_cm-1": 310, "mean_frequency_by_element_cm-1": {"Sr": 132, "Cr": 397, "Cl": 138, "O": 420}, "debye_temperature_of_the_mean_frequency_K": 595, "widest_gap_cm-1": 268, "branch_groups": [{"branches": 60, "range_cm-1": [0, 281], "kinetic_energy_percent": {"Sr": 40, "O": 30, "Cl": 20, "Cr": 11}}, {"branches": 20, "range_cm-1": [296, 448], "kinetic_energy_percent": {"O": 88, "Cr": 10}}, {"branches": 16, "range_cm-1": [716, 911], "kinetic_energy_percent": {"O": 77, "Cr": 23}}], "zero_point_energy_meV_per_atom": 57.6, "vibrational_free_energy_meV_per_atom": {"50 K": 57, "100 K": 55, "200 K": 41, "298 K": 19, "600 K": -86, "1000 K": -281}, "vibrational_entropy_J_per_K_mol_atoms": {"50 K": 2.3, "100 K": 7.7, "200 K": 17.7, "298 K": 25.2, "600 K": 40.5, "1000 K": 52.7}, "isochoric_heat_capacity_J_per_K_mol_atoms": {"50 K": 4.8, "100 K": 11.2, "200 K": 17.3, "298 K": 20.1, "600 K": 23.3, "1000 K": 24.3}, "isochoric_specific_heat_at_298_K_J_per_g_K": 0.493, "mean_on_site_force_constant_N_per_m": {"Sr": 107, "Cr": 743, "Cl": 46, "O": 225}, "rms_displacement_along_one_axis_at_298_K_Å": {"Sr": 0.092, "Cr": 0.076, "Cl": 0.139, "O": 0.098}, "rms_displacement_along_one_axis_at_0_K_Å": {"Sr": 0.042, "Cr": 0.039, "Cl": 0.064, "O": 0.061}, "rms_displacement_by_axis_at_298_K_Å": {"Sr": {"a": 0.093, "b": 0.088, "c": 0.096}, "Cr": {"a": 0.073, "b": 0.078, "c": 0.078}, "Cl": {"a": 0.14, "b": 0.162, "c": 0.109}, "O": {"a": 0.096, "b": 0.097, "c": 0.101}}}, "ground_state": {"method": "r²SCAN+U", "program": "dft", "energy_above_hull_meV_per_atom": 0, "magnetic_order": "ferromagnetic", "kind_of_order_is_decided_in_this_method": false}, "notes_on_the_results": {"notes": ["The zone's boundary is listed only where a wave doubles the cell. The softest mode there has 56% of its kinetic energy on Sr, 19% on O and 16% on Cr, and moves the atoms mostly along a.", "The forces are those of its calculated ferromagnetic order at 0 K.", "The remaining notes are on the crystal's structure and ground state.", "The magnetic order is undecided, since the lowest states are too close to rank with confidence.", "The gap depends on the order: in r²SCAN+U and on the same k-points, another state, with opposed spins and no net moment, has a gap that is 0.07 eV wider.", "In our tests on oxides of tetravalent or pentavalent Cr, so narrow a gap in r²SCAN with a U was typically a quarter of HSE06's. So it may be several times too narrow, though the only one that we could set against measurement was too wide."]}, "run_times": {"this_property": ["r²SCAN+U single point, 117 runs (spin-polarised): from 59 s (32 atoms, 128 k-points) to 9.2 min (64 atoms, 64 k-points) on 16 vCPUs, summing to 9.5 h.", "PBEsol+U single point, 2 runs (32 atoms, 18 k-points, spin-polarised): 23 to 24 s each on 4 vCPUs (AMD EPYC).", "PBEsol+U single point, 2 runs (32 atoms, spin-polarised): 27 s (90 k-points) and 55 s (96 k-points) on 16 vCPUs.", "PBEsol+U search for the lowest filling of the orbitals (32 atoms, 8 k-points, spin-polarised, light settings): 6.6 min on 4 vCPUs (AMD EPYC).", "PBEsol+U relaxation (32 atoms, 36 k-points, spin-polarised, 6 steps): 43 s on 16 vCPUs (AMD EPYC).", "PBEsol+U single point with band energies, 2 runs (32 atoms, 90 k-points, spin-polarised): 36 s (bands at 28 k-points) and 57 s (bands at 71 k-points) on 16 vCPUs (AMD EPYC).", "PBEsol+U DFPT permittivity and Born charges with their ground state (32 atoms, 90 k-points, further k-points of its own for the field's response, spin-polarised): 3.3 min on 16 vCPUs (AMD EPYC).", "phonopy, phonon spectrum and thermal properties from given force constants (32 atoms): 6 s on 4 vCPUs (AMD EPYC).", "phonopy, phonon density of states from given force constants (32 atoms): 3 s on 4 vCPUs (AMD EPYC).", "phonopy, phonon dispersion from given force constants (32 atoms): 2 s on 4 vCPUs (AMD EPYC).", "Together these used 154 vCPU-hours."]}}